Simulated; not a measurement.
{"formula": "YbTe", "space_group": "Fm-3m", "property": "the bulk modulus, at the volume where the RPA's energy is least", "method": {"name": "the RPA on the bulk modulus, starting from the crystal as relaxed in r²SCAN+rVV10", "program": "our DFT code", "by_quantity": ["bulk modulus: RPA"], "in_general": "Exact exchange plus correlation in the random-phase approximation (RPA), on r²SCAN's orbitals, at five volumes, without vibrations. The ground state's own method gives the curve's shape. Against measurements listed by Goldzak et al. (2022) and Levämäki et al. (2014), it missed on average by 2% for seven simple insulators, 4% for ten nonmagnetic transition metals and 7% for five soft metals. r²SCAN missed by 3, 8 and 6%. VASP gives the exchange and correlation energies, or our DFT code for a soft metal, and in a check the other repeats them. Our own scripts choose the cells, combine and extrapolate the runs, and fit the curve.", "caveats": ["The error is judged from the energies' scatter and their changes with the settings, and from the error of the volume, on which a modulus depends steeply. It leaves out the RPA's own error."]}, "notes": ["Our DFT code calculated the energy by the RPA, with exact exchange, on r²SCAN's orbitals, at 24.70, 27.30, 30.17, 33.34 and 36.85 Å³ per atom.", "The error is judged from the energies' scatter and their changes with the settings, and from the error of the volume, on which a modulus depends steeply. It leaves out the RPA's own error. The calculations went as far as 216 k-points."], "structure": {"cell": {"a": 6.226}, "sites": [["Yb", "4a", 0, 0, 0], ["Te", "4b", 0.5, 0.5, 0.5]], "relaxed_in": "r²SCAN+rVV10", "starting_structure": "a measured one from the Crystallography Open Database"}, "values": {"bulk_modulus_by_the_RPA_in_GPa": 45}, "notes_on_the_results": {"notes": ["Bulk modulus by the RPA: 45 ± 2 GPa, at zero pressure and without vibrations. That is at 30.44 Å³ per atom, where its energy is least.", "From the same cells r²SCAN+rVV10 gives 45 GPa, at its own 30.17 Å³ per atom.", "At those volumes the RPA's energy lies 218, 53, 0, 33 and 133 meV per atom above the lowest of them, and r²SCAN+rVV10's figures are 196, 45, 0, 39 and 144.", "r²SCAN+rVV10's curve is scaled and tilted to fit the RPA's energies, which scatter about it by 1.2 meV per atom. The symmetry is kept, so nothing here tests whether the crystal is stable."], "on_the_method": {"uncertainty_of_the_calculation": {"bulk modulus": "2.0 GPa"}}}, "run_times": {"this_calculation": ["Our DFT code, r²SCAN+rVV10 relaxation in a fixed cell, 5 runs (2 atoms, 15×15×15 k-mesh, 1 step): 7 to 10 s each on 4 vCPUs (AMD EPYC), summing to 41 s.", "Our DFT code, RPA@r²SCAN total energy at reduced cutoffs with its ground state, 5 runs (2 atoms, 5×5×5 k-mesh, 200 eV response cutoff): from 4.0 min (112 empty bands) to 10 min (167 empty bands) on 16 vCPUs, summing to 37 min.", "Our DFT code, RPA@r²SCAN total energy at reduced cutoffs with its ground state, 5 runs (2 atoms, 6×6×6 k-mesh, 200 eV response cutoff): from 10 min (112 empty bands) to 15 min (167 empty bands) on 32 vCPUs, summing to 67 min.", "Our DFT code, r²SCAN single point, 5 runs (2 atoms, 800 eV cutoff): from 7 s (16×16×16 k-mesh) to 16 s (18×18×18 k-mesh) on 4 vCPUs (AMD EPYC), summing to 59 s.", "Our DFT code, RPA@r²SCAN total energy with its ground state, 5 runs (2 atoms, 5×5×5 k-mesh, 400 eV response cutoff): from 5.5 min (387 empty bands) to 16 min (351 empty bands) on 32 vCPUs, summing to 44 min.", "Together these used 69 vCPU-hours."]}}